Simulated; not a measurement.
{"formula": "K4U3Si4O17", "space_group": "C2/m", "property": "Bader charges", "method": {"name": "r²SCAN+U (U = 1 eV on uranium), with Bader's analysis of the density", "program": "our DFT code", "known_error": "In our tests on over 100 crystals, our DFT code's and VASP's mean charges of an element differed by 0.01 e in the median, and by about 0.3 e at most, in perchlorates, where our DFT code's match a calculation with all the electrons."}, "notes": ["Sites are numbered by element in the order of the structure's list, and are given only where an element's atoms differ by 0.05 e or more.", "A Bader charge is not an oxidation state: in a salt it's usually smaller, and in an alloy it also counts how the atoms share the space.", "Our own script averages the atoms' charges, and gives any maximum of the density on a bond between two like atoms of a non-metal or metalloid to those atoms.", "The values leave out spin–orbit coupling.", "The remaining notes are on the crystal's structure and ground state.", "The ground state's moments on uranium are the spins alone, without the orbital moments that spin–orbit coupling brings. The real moments on uranium, and their order, may be quite different, or they may vanish.", "In our tests on UO₂, CeO₂ and CeF₃, the gap in r²SCAN+U was about 1 to 3 eV too narrow (against the measured gaps in Chen and Kaltsoyannis, J. Phys. Chem. C 126, 11426, 2022; Lukens et al., Chemical Science, 2023; and Itoh et al., Journal of Luminescence, 2009).", "With spin–orbit coupling a gap in r²SCAN+U is usually too narrow, so it needn't be nearer the real one than the gap without.", "r²SCAN+U can choose the wrong magnetic order, or give one to a crystal that really has none."], "caution": "The crystal's structure or ground state is in some doubt; see the notes after the results.", "structure": {"cell": {"a": 11.471, "b": 7.547, "c": 11.619, "beta": 107.92}, "sites": [["K", "4i", 0.2856, 0, 0.4742], ["K", "4i", 0.3385, 0, 0.0539], ["U", "2a", 0, 0, 0], ["U", "4i", 0.0604, 0, 0.6877], ["Si", "8j", 0.154, 0.2962, 0.2359], ["O", "2c", 0, 0, 0.5], ["O", "4i", 0.1136, 0, 0.8697], ["O", "4i", 0.3996, 0, 0.7895], ["O", "8j", 0.0818, 0.1996, 0.3187], ["O", "8j", 0.1302, 0.2062, 0.1042], ["O", "8j", 0.202, 0.1997, 0.6849]], "relaxed_in": "r²SCAN+U (U = 1 eV on uranium)", "starting_structure": "a guess, made by putting other elements into another crystal's structure, and relaxing or resizing it with learned potentials"}, "values": {"mean_charges_e": {"K": 0.9, "U": 2.84, "Si": 3.31, "O": -1.49}, "charges_of_unlike_sites_e": {"U1": 2.69, "U2": 2.92, "O1": -1.15, "O2": -1.2, "O3": -1.71, "O4": -1.52, "O5": -1.55, "O6": -1.52}, "mean_basin_volumes_Å3": {"K": 22.1, "U": 16.2, "Si": 2.8, "O": 18.1}}, "ground_state": {"method": "r²SCAN+U", "program": "our DFT code", "energy_above_hull_meV_per_atom": 11, "magnetic_order": "antiferromagnetic"}, "notes_on_the_results": {"notes": ["The basins leave out 5% of the cell, where the density is under 0.001 electrons per bohr³.", "The remaining notes are on the crystal's structure and ground state.", "The ground state's band edges weren't searched for again with spin–orbit coupling, so its gap with that may be too wide."]}, "run_times": {"this_property": ["Our DFT code, r²SCAN+U single point with Bader charges (56 atoms, 49 k-points, spin-polarised): 6.6 min on 16 vCPUs (Intel Xeon)."]}}